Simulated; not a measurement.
{"formula": "La2CrTaN5", "space_group": "P2_1", "property": "relaxed structure and formation energy", "method": {"name": "r²SCAN", "program": "dft", "known_error": "On compounds other than oxides and halides in our tests, it missed measured formation enthalpies by 0.06 eV per atom and volumes by 1.6% on average. Its competing phases and elements may have used any of our builds. Put on one zero, their energies agreed within 0.13 meV per atom in nine of ten, but about one magnetic run in fifty ended in another state."}, "notes": ["A learned potential took the relaxation's first steps, and DFT finished it. No distortion of lower symmetry was looked for, except any that an order of spins or orbitals brings, so the crystal may be unstable against one.", "The values with spin–orbit coupling rest on a further run, with no atom moved and the spins started along c. All the others leave it out.", "The hull is built from a list of measured and predicted phases of these elements, in the same method. Most of those were relaxed by a learned potential and then loosely by DFT, which in a few left the potential's cell as it was.", "In our tests the cohesive energies of 22 transition metals missed by 0.4 eV per atom on average, and a compound carries its elements' errors in proportion.", "A label such as La1 counts that element's sites, in the structure's order.", "Our list of phases has no other structure of this formula, so none was compared.", "Its gap is called direct or indirect in the zone of the magnetic cell, which is twice as large as the crystal's primitive cell and folds its bands.", "r²SCAN can choose the wrong magnetic order, or give one to a crystal that really has none."], "caution": "Some of these results are doubtful; see the notes after them.", "values": {"formation_energy_eV_per_atom": -1.321, "energy_above_hull_meV_per_atom": 96, "cohesive_energy_eV_per_atom": 6.13, "band_gap_eV": 0.3, "gap_is_direct": false, "least_direct_gap_eV": 0.38, "density_g_per_cm3": 7.79, "volume_Å3_per_atom": 13.75, "magnetic_order": "antiferromagnetic", "kind_of_order_is_decided_in_this_method": true, "net_moment_μB_per_formula_unit": 0.0, "formation_energy_with_spin_orbit_eV_per_atom": -1.32, "band_gap_with_spin_orbit_eV": 0.29, "dimensions_of_bonding": 3, "is_polar": true, "nearest_neighbours_Å": {"Cr–N": 1.75, "Ta–N": 1.93, "La–N": 2.53}, "neighbours": {"La1": "8 N at 2.53 to 2.86 Å, 2 Cr at 3.32 and 3.36 Å, 4 La (2 at 3.35, 1 at 3.79 and 1 at 3.84 Å) and 3 Ta (1 at 3.42, 1 at 3.56 and 1 at 3.75 Å) [1 more N at 3.67 Å]", "La2": "7 N at 2.53 to 2.75 Å, 3 Ta (1 at 3.28, 1 at 3.47 and 1 at 3.57 Å), 2 Cr at 3.34 and 3.35 Å and 4 La (2 at 3.35, 1 at 3.79 and 1 at 3.84 Å) [2 more N at 3.32 to 3.33 Å]", "Cr": "4 N at 1.75 to 1.96 Å, 2 Ta at 2.83 and 3.00 Å, 4 La at 3.32 to 3.36 Å and 2 Cr at 3.35 Å", "Ta": "6 N at 1.93 to 2.38 Å, 2 Cr at 2.83 and 3.00 Å, 6 La at 3.28 to 3.75 Å and 2 Ta at 3.35 Å [TaN₆ octahedron, uneven bonds, angles 73 to 100°]", "N1": "2 Cr at 1.85 and 1.87 Å (128° apart), 1 Ta at 2.29 Å and 1 La at 2.83 Å", "N2": "2 Ta at 2.00 and 2.36 Å and 3 La (1 at 2.53 and 2 at 2.62 Å)", "N3": "1 Cr at 1.96 Å, 2 Ta at 2.06 and 2.38 Å and 3 La (1 at 2.75, 1 at 2.83 and 1 at 2.86 Å)", "N4": "1 Ta at 1.93 Å and 4 La (1 at 2.57, 2 at 2.58 and 1 at 2.63 Å)", "N5": "1 Cr at 1.75 Å and 4 La at 2.53 to 2.62 Å"}, "lowest_mixture_of_other_formulas": [{"formula": "La3Ta2N6", "space_group": "I4/mmm", "share_of_atoms": 0.444, "formation_energy_eV_per_atom": -1.643, "structure_is_from": "the Materials Project"}, {"formula": "La2CrN4", "space_group": "Pnma", "share_of_atoms": 0.353, "formation_energy_eV_per_atom": -1.357, "structure_is_from": "Alexandria"}, {"formula": "CrN", "space_group": "Fm-3m", "share_of_atoms": 0.121, "formation_energy_eV_per_atom": -0.862, "structure_is_from": "the Materials Project"}, {"formula": "Ta3N5", "space_group": "Cmcm", "share_of_atoms": 0.081, "formation_energy_eV_per_atom": -1.274, "structure_is_from": "the Materials Project"}], "energy_above_that_mixture_meV_per_atom": 96}, "structure": {"cell": {"a": 3.346, "b": 10.449, "c": 7.27, "beta": 103.06}, "sites": [["La", "2a", 0.1119, 0, 0.2292], ["La", "2a", 0.1168, 0.6331, 0.268], ["Cr", "2a", 0.4426, 0.7608, 0.9051], ["Ta", "2a", 0.2585, 0.3357, 0.4133], ["N", "2a", 0.0532, 0.3385, 0.0907], ["N", "2a", 0.3101, 0.9685, 0.5836], ["N", "2a", 0.3324, 0.7024, 0.6422], ["N", "2a", 0.3598, 0.3184, 0.6844], ["N", "2a", 0.4894, 0.6068, 0.0022]], "relaxed_in": "r²SCAN", "before_relaxation": {"source": "a calculated one from the Alexandria database", "space_group": "Cmc2_1", "cell": {"a": 3.321, "b": 14.387, "c": 10.421}, "sites": [["La", "4a", 0, 0.1178, 0], ["La", "4a", 0, 0.1326, 0.3687], ["Cr", "4a", 0, 0.449, 0.2446], ["Ta", "4a", 0, 0.2074, 0.6653], ["N", "4a", 0, 0.0403, 0.6685], ["N", "4a", 0, 0.2958, 0.0354], ["N", "4a", 0, 0.3219, 0.3029], ["N", "4a", 0, 0.3399, 0.6829], ["N", "4a", 0, 0.4994, 0.8973]]}}, "notes_on_the_results": {"notes": ["The crystal's relaxation began in space group Cmc2_1 with 18 atoms in the primitive cell, and didn't keep that symmetry.", "Through its 8 N, La1 shares faces with 2 La, edges with 4 La, 2 Cr and 3 Ta, and corners with 4 La, 2 Cr and 3 Ta. Through its 7 N, La2 shares faces with 2 La, edges with 4 La and 3 Ta, and corners with 4 La, 3 Cr and 2 Ta. Through its 4 N, Cr shares edges with 2 La and 2 Ta, and corners with 5 La and 2 Cr (Cr–N–Cr 128°). Through its 6 N, Ta shares edges with 6 La, 2 Cr and 2 Ta, and corners with 5 La.", "The formation energy is relative to double hcp La, antiferromagnetic bcc Cr, bcc Ta and N₂ molecules.", "Against the structure on which the magnetic orders were first compared, the lowest one's relaxation strains the crystal by up to 1.5% and shifts atoms by up to 0.17 Å.", "Calculated moments can open a gap as narrow as this crystal's in one that is really a metal, as r²SCAN's do in TaSe₂, though a real gap may also be wider."]}, "run_times": {"relaxation_and_ground_state": ["The learned potential PET-OMat, first guess at the structure, which DFT may not use (18 atoms): 14 s on 4 vCPUs (AMD EPYC).", "r²SCAN single point, 2 runs (18 atoms): 23 s (144 k-points, light settings) and 36 s (81 k-points, spin-polarised) on 4 vCPUs (AMD EPYC).", "r²SCAN single point, 25 runs (spin-polarised): from 11 s (18 atoms, 120 k-points, light settings) to 2.1 min (72 atoms, 48 k-points, light settings) on 16 vCPUs, summing to 17 min.", "r²SCAN relaxation, 3 runs (spin-polarised): from 55 s (18 atoms, 180 k-points, 8 steps) to 6.6 min (72 atoms, 40 k-points, 9 steps) on 16 vCPUs (AMD EPYC), summing to 9.2 min.", "r²SCAN single point with band energies, 3 runs (36 atoms, spin-polarised): from 28 s (24 k-points, bands at 13 k-points) to 3.0 min (270 k-points, bands at 101 k-points) on 16 vCPUs (AMD EPYC), summing to 5.1 min.", "r²SCAN+SOC single point with band energies (36 atoms, 24 k-points, bands at 13 k-points): 72 s on 16 vCPUs (AMD EPYC).", "Together these used 8.8 vCPU-hours."]}}